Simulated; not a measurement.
{"formula": "CsPbI2Br", "space_group": "Pnma", "property": "relaxed structure and ground state", "method": {"name": "PBE", "program": "VASP 6.6.1", "in_general": "The crystal is relaxed with density functional theory in VASP, a plane-wave PAW code, using PBE, a GGA functional, with spin. DFT starts from a learned potential's guess (PET-MAD or PET-OMat) where that lies near the starting structure, and from the starting structure too where the guess goes far. A few collinear magnetic orders are tried wherever a moment survives, and the relaxation keeps the starting symmetry unless such an order lowers it. All this is at 0 K, for perfectly ordered crystals, without zero-point energy, spin–orbit coupling, a Hubbard U or long-range dispersion forces. VASP gives the energies, forces and stresses, and our own optimiser moves the atoms and the cell, with the stress corrected for the finite cutoff.", "caveats": ["Spin–orbit coupling, which is left out, may narrow this gap. In our tests on 186 insulators with lead, pooled over methods from PBE and r²SCAN to hybrids and G₀W₀, it took 0.3 eV off the gap in the median, and up to 1.4.", "The real perovskite has I and Br mixed. This is an ordered model of it."]}, "values": {"volume_Å3_per_atom": 47.32, "density_g_per_cm3": 4.73, "formation_energy_eV_per_atom": -1.136, "band_gap_eV": 1.91, "least_direct_gap_eV": 1.91, "magnetic_order": "none"}, "structure": {"cell": {"a": 9.113, "b": 11.841, "c": 8.771}, "sites": [["Cs", "4c", 0.0733, 0.25, 0.5071], ["Pb", "4a", 0, 0, 0], ["I", "8d", 0.206, 0.5451, 0.7027], ["Br", "4c", 0.4769, 0.25, 0.5823]], "relaxed_in": "PBE", "starting_structure": "a guess, made by putting Br on a third of the I sites of the black orthorhombic CsPbI3 from the Crystallography Open Database", "before_relaxation": {"space_group": "Pnma", "cell": {"a": 8.708, "b": 12.264, "c": 8.427}, "sites": [["Cs", "4c", 0.0616, 0.25, 0.4799], ["Pb", "4a", 0, 0, 0], ["I", "8d", 0.1987, 0.5327, 0.6955], ["Br", "4c", 0.497, 0.25, 0.5646]]}}, "notes_on_the_results": {"notes": ["Relaxed CsPbI₂Br: space group Pnma, 20 atoms in the primitive cell, 47.32 Å³ per atom, 4.73 g/cm³", "Neighbours: Cs has 2 Br at 3.71 and 3.74 Å and 6 I (2 at 3.97, 2 at 4.08 and 2 at 4.13 Å). Pb has 2 Br at 3.05 Å and 4 I at 3.26 Å [PbBr₂I₄ octahedron]. I has 2 Pb at 3.26 Å (152° apart) and 3 Cs (1 at 3.97, 1 at 4.08 and 1 at 4.13 Å). Br has 2 Pb at 3.05 Å (151° apart) and 2 Cs at 3.71 and 3.74 Å.", "DFT ends in this structure both from the starting structure and from a learned potential's guess.", "Formation energy: −1.136 eV per atom, from bcc Cs (space group Im-3m), fcc Pb (space group Fm-3m), solid I₂ (space group Cmce) and solid Br₂ (space group Cmce).", "Magnetism: no moments survive from a start with parallel spins.", "Band gap (PBE): 1.91 eV, direct, at Γ. Spin–orbit coupling, which is left out, may narrow this gap. In our tests on 186 insulators with lead, pooled over methods from PBE and r²SCAN to hybrids and G₀W₀, it took 0.3 eV off the gap in the median, and up to 1.4."]}, "run_times": {"this_calculation": ["The learned potential PET-MAD, first guess at the structure, which DFT may not use (20 atoms): 11 s on 4 vCPUs (AMD EPYC).", "VASP, PBE single point, 2 runs (20 atoms, 8 k-points, spin-polarised, light settings): 97 s to 1.7 min each on 32 vCPUs.", "The learned potential PET-OMat, finite-difference Hessian to precondition DFT's relaxation, 3 runs (20 atoms): 9 to 10 s each on 4 vCPUs (AMD EPYC), summing to 28 s.", "VASP, PBE relaxation, 3 runs (20 atoms): from 5.1 min (4 k-points, 7 steps) to 7.0 min (24 k-points, 3 steps) on 32 vCPUs, summing to 18 min.", "VASP, PBE single point with band energies (20 atoms, 18 k-points, bands at 51 k-points): 8.1 min on 32 vCPUs (AMD EPYC).", "Together these used 16 vCPU-hours."]}}